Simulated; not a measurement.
{"formula": "CdInPSe", "space_group": "R3m", "property": "point defect", "of": {"defect": "C on P's site"}, "method": {"name": "DD-RSH-CAM supercell at one k-point, with the atoms held where r²SCAN+rVV10 left them after a search in PBEsol, and corrected for its size", "program": "VASP 6.6.1, with our DFT code for the band gap and the permittivities, and pydefect 0.10.1 for the correction", "known_error": "Four deep acceptors' levels were 0.4 to 1.2 eV deeper than measured."}, "notes": ["Charges from +1 to −1 were calculated, in a supercell of 48 atoms whose images lie 11.2 Å apart. There, at one mean-value k-point, away from Γ, VASP relaxed ten defect structures with PBEsol, and then, with r²SCAN+rVV10, the best at each charge that the defect held. A relaxation stops, often at its first step in the second functional, once it is predicted to gain under 4 meV more in the first or 8 meV in the second, and that gain is counted. One that runs out of steps may have up to 50 meV left. The size correction (after Kumagai and Oba) uses a static permittivity of 11.3 to 11.4 by axis.", "Only the nearest neighbours are listed, so longer bonds may be left out.", "A shallow level's depth isn't the hybrid's own, since the model takes its mass and permittivity from the study in r²SCAN."], "caution": "Some of these results are doubtful; see the notes after them.", "structure": {"cell": {"a": 4.211, "c": 20.953}, "sites": [["Cd", "3a", 0, 0, 0], ["In", "3a", 0, 0, 0.4903], ["P", "3a", 0, 0, 0.1207], ["Se", "3a", 0, 0, 0.6165]], "relaxed_in": "r²SCAN+rVV10", "starting_structure": "a calculated one, made by putting other elements into a structure from the Materials Project or the Crystallography Open Database and relaxing it with the learned potential PET-OMat"}, "values": {"host_band_gap_eV": 1.56, "stable_charges": [0, -1], "transition_levels": [{"charges": "0/-1", "above_valence_band_eV": 0.05, "below_conduction_band_eV": 1.51, "kind": "shallow acceptor"}]}, "ground_state": {"method": "r²SCAN+rVV10", "program": "our DFT code", "energy_above_hull_meV_per_atom": 18, "magnetic_order": "none"}, "notes_on_the_results": {"notes": ["VASP then ran DD-RSH-CAM on two of the defect's structures and on the perfect cell, with the atoms held. Those are the states that were stable in r²SCAN or might become so, and the hybrid hasn't tested any other charge. The valence-band top is the perfect cell's highest level, moved by r²SCAN's step from its k-point to the true top, and the gap of 1.6 eV is DD-RSH-CAM's by our DFT code. DD-RSH-CAM's share of exact exchange falls from 100% at short range to 12% at long range, which is the inverse of the crystal's electronic permittivity, and is half way between at 0.4 Å.", "As the Fermi level rises through the gap, the defect's charge goes from 0 to −1. (0/−1) is shallow: no deeper state of its hole was found, and a hydrogen-like model with a calculated band mass of 0.44 free-electron masses binds it by roughly 0.046 eV. No positive state was found to be stable in the gap.", "Counting from the valence-band top, the study from r²SCAN+rVV10's energies, in HSE06's gap of 1.4 eV, has (0/−1) shallow, about 0.046 eV from the valence-band top by a hydrogen-like model.", "At a charge of −1, it has 3 In at 2.21 Å and 1 Cd at 2.22 Å, where P had 1 Cd at 2.53 Å and 3 In at 2.55 Å.", "In DD-RSH-CAM some of the charge is in a band at a charge of 0, so that state is left out.", "These further numbers aren't settled. A state at a charge of 0 isn't counted, since some of the charge is in a band. If it is counted, then by DD-RSH-CAM's own states, at 0 and −1, (0/−1) lies 0.32 eV above the valence-band top. The energy of so spread a hole depends on the cell. At its one k-point, the perfect crystal's highest filled level lies 0.13 eV below the valence-band top, and the hole gains up to 0.21 eV by exchange with itself.", "The remaining notes are on the crystal's structure and ground state.", "At its size, the gap in r²SCAN+rVV10 is typically 20 to 40% too narrow, by our tests, and can be under half the real one."]}, "run_times": {"this_property": ["Our DFT code, r²SCAN DFPT permittivity and Born charges with their ground state (4 atoms, 242 k-points, 1,323-point k-mesh for the density and further k-points of its own for the field's response): 1.7 min on 4 vCPUs (AMD EPYC).", "Our DFT code, RPA@r²SCAN dielectric matrix at one q-point with its ground state (4 atoms, 4 k-points, 963 empty bands, 150 eV screening cutoff): 8 s on 16 vCPUs (AMD EPYC).", "Our DFT code, DD-RSH-CAM single point (4 atoms, 196 k-points): 35 s on 16 vCPUs (AMD EPYC).", "Our DFT code, DD-RSH-CAM's screened stand-in single point with band energies (4 atoms, 196 k-points, bands at 1 k-point): 43 s on 16 vCPUs (AMD EPYC).", "Our DFT code, r²SCAN single point, 2 runs (4 atoms): 6 s (108 k-points) and 8 s (392 k-points) on 4 vCPUs (AMD EPYC).", "Our DFT code, r²SCAN single point with band energies, 5 runs (4 atoms): from 7 s (242 k-points, bands at 12 k-points) to 17 s (242 k-points, bands at 150 k-points) on 4 vCPUs (AMD EPYC), summing to 50 s.", "Our DFT code, HSE06 single point with band energies (4 atoms, 196 k-points, bands at 1 k-point): 36 s on 16 vCPUs (AMD EPYC).", "Our DFT code, r²SCAN DFPT Γ-point phonons, permittivity and Born charges with their ground state (4 atoms, 242 k-points, 1,323-point k-mesh for the density and further k-points of its own for the field's response): 41 s on 16 vCPUs (AMD EPYC).", "pydefect, finite-size charge corrections, 10 runs: 2 to 3 s each on 4 vCPUs, summing to 25 s.", "Its runs, timed or not, include those on the perfect crystal, and the semilocal search for the defect's structures."]}}